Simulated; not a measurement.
{"formula": "ZrVFe4", "space_group": "F-43m", "property": "Bader charges", "method": {"name": "r²SCAN, with Bader's analysis of the density", "program": "our DFT code", "known_error": "In our tests on over 100 crystals, our DFT code's and VASP's mean charges of an element differed by 0.01 e in the median, and by about 0.3 e at most, in perchlorates, where our DFT code's match a calculation with all the electrons."}, "notes": ["A Bader charge is not an oxidation state: in a salt it's usually smaller, and in an alloy it also counts how the atoms share the space.", "Our own script averages the atoms' charges, and gives any maximum of the density on a bond between two like atoms of a non-metal or metalloid to those atoms.", "Electrons between the atoms, as in an electride, count as an atom's unless the density has a maximum there.", "The remaining notes are on the crystal's structure and ground state.", "r²SCAN puts the magnetic metals Cr, Fe and Co too low in energy beside many of their compounds, so one that has been made can seem unstable, most of all where that element is among its competing phases.", "r²SCAN can give a metal moments that are too large, or that the real one lacks, and can choose the wrong order."], "structure": {"cell": {"a": 6.927}, "sites": [["Zr", "4a", 0, 0, 0], ["V", "4c", 0.25, 0.25, 0.25], ["Fe", "16e", 0.6243, 0.6243, 0.6243]], "relaxed_in": "r²SCAN", "starting_structure": "a calculated one from the Alexandria database"}, "values": {"mean_charges_e": {"Zr": 1.42, "V": 0.76, "Fe": -0.55}, "mean_basin_volumes_Å3": {"Zr": 13.8, "V": 12.6, "Fe": 14.2}}, "ground_state": {"method": "r²SCAN", "program": "our DFT code", "energy_above_hull_meV_per_atom": 86, "magnetic_order": "ferrimagnetic"}, "run_times": {"this_property": ["Our DFT code, r²SCAN single point with Bader charges (6 atoms, 10×10×10 k-mesh, spin-polarised): 30 s on 4 vCPUs (AMD EPYC)."]}}